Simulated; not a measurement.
{"formula": "AgBi(CO3)2", "space_group": "C2/c", "property": "elastic stiffness", "method": {"name": "r²SCAN, from the stresses under strains of about 1% with the atoms relaxed, at 0 K", "program": "dft", "known_error": "In our tests of r²SCAN on semiconductors and insulators without moments, the bulk modulus was typically 6% from the measured one (167 crystals), and the shear modulus 4%, mostly too high (57)."}, "notes": ["The constants are the independent ones, in Voigt's notation, with x along a and y in the plane of a and b.", "The values leave out spin–orbit coupling.", "The remaining notes are on the crystal's structure and ground state.", "r²SCAN puts Cu's and Ag's filled d levels too high, so such a compound's gap is typically 0.8 to 1.5 eV too narrow, and can close.", "With spin–orbit coupling a gap in r²SCAN is usually too narrow, so it needn't be nearer the real one than the gap without."], "values": {"bulk_modulus_GPa": null, "shear_modulus_GPa": null, "young_modulus_GPa": null, "poisson_ratio": null, "elastically_stable": false, "elastic_constants_GPa": {"C11": 103, "C12": 52.3, "C13": 48.1, "C22": 45.2, "C23": 33.4, "C33": 128, "C44": -3.0, "C55": 32.1, "C66": 29.4, "C15": 14.2, "C25": 8.2, "C35": 29.8, "C46": 8.2}, "density_g_per_cm3": 5.52}, "structure": {"cell": {"a": 10.017, "b": 8.238, "c": 7.559, "beta": 122.5}, "sites": [["Ag", "4e", 0, 0.0605, 0.25], ["Bi", "4e", 0, 0.5843, 0.25], ["C", "8f", 0.2393, 0.3708, 0.289], ["O", "8f", 0.0929, 0.3746, 0.1272], ["O", "8f", 0.1514, 0.1951, 0.7188], ["O", "8f", 0.239, 0.0546, 0.5467]], "relaxed_in": "r²SCAN", "starting_structure": "a calculated one from the Alexandria database"}, "ground_state": {"method": "r²SCAN", "program": "dft", "energy_above_hull_meV_per_atom": 34, "magnetic_order": "none"}, "notes_on_the_results": {"notes": ["The crystal is mechanically unstable, and has no moduli: a strain in the proportions ε₄ = 1, ε₆ = −0.2 lowers its energy."]}, "run_times": {"this_property": ["r²SCAN relaxation in a fixed cell for the elastic constants, 9 runs (20 atoms, 75 k-points): from 12 s (5 steps) to 27 s (8 steps) on 16 vCPUs (AMD EPYC), summing to 2.9 min."]}}